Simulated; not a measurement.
{"formula": "La2C2F", "space_group": "C2/c", "property": "relaxed structure and formation energy", "method": {"name": "r²SCAN", "program": "dft", "known_error": "On compounds other than oxides and halides in our tests, it missed measured formation enthalpies by 0.06 eV per atom and volumes by 1.6% on average. Its competing phases and elements may have used any of our builds. Put on one zero, their energies agreed within 0.13 meV per atom in nine of ten, but about one magnetic run in fifty ended in another state."}, "notes": ["The hull is built from a list of measured and predicted phases of these elements, in the same method. Most of those were relaxed by a learned potential and then loosely by DFT, which in a few left the potential's cell as it was.", "The states at the Fermi level are averaged over about 0.1 eV.", "The formation energy is relative to double hcp La, graphite and F₂ molecules.", "Our list of phases has no other structure of this formula, so none was compared."], "values": {"formation_energy_eV_per_atom": -1.452, "energy_above_hull_meV_per_atom": 3, "cohesive_energy_eV_per_atom": 6.25, "band_gap_eV": 0.0, "states_at_fermi_level_per_eV_per_atom": 0.23, "unenhanced_sommerfeld_coefficient_mJ_per_K2_per_mol_of_atoms": 0.55, "density_g_per_cm3": 5.54, "volume_Å3_per_atom": 19.25, "magnetic_order": "none", "dimensions_of_bonding": 3, "is_polar": false, "nearest_neighbours_Å": {"C–C": 1.36, "La–C": 2.45, "La–F": 2.64}, "neighbours": {"La": "5 C at 2.45 to 2.84 Å and 2 F at 2.64 and 2.65 Å", "C": "1 C at 1.36 Å and 5 La at 2.45 to 2.84 Å", "F": "4 La (2 at 2.64 and 2 at 2.65 Å)"}, "shortest_distances_of_other_pairs_Å": {"La–La": 3.72}, "lowest_mixture_of_other_formulas": [{"formula": "La3C3F2", "space_group": "Cmcm", "share_of_atoms": 0.8, "formation_energy_eV_per_atom": -1.747, "structure_is_from": "our own calculations"}, {"formula": "LaC", "space_group": "P-1", "share_of_atoms": 0.2, "formation_energy_eV_per_atom": -0.287, "structure_is_from": "Alexandria"}], "energy_above_that_mixture_meV_per_atom": 3}, "structure": {"cell": {"a": 13.731, "b": 4.371, "c": 6.727, "beta": 107.55}, "sites": [["La", "8f", 0.1398, 0.1818, 0.1149], ["C", "8f", 0.222, 0.3719, 0.5151], ["F", "4e", 0, 0.909, 0.25]], "relaxed_in": "r²SCAN", "before_relaxation": {"source": "a calculated one, made by putting other elements into a structure from the Materials Project or the Crystallography Open Database and relaxing it with the learned potential PET-OMat", "space_group": "C2/c", "cell": {"a": 14.036, "b": 4.369, "c": 6.723, "beta": 108.7}, "sites": [["La", "8f", 0.1419, 0.1796, 0.1107], ["C", "8f", 0.2233, 0.3733, 0.5167], ["F", "4e", 0, 0.9442, 0.25]]}}, "notes_on_the_results": {"notes": ["DFT reaches this structure both by itself and after a learned potential has taken the relaxation's first steps. No distortion of lower symmetry was looked for, except any that an order of spins or orbitals brings, so the crystal may be unstable against one.", "Through its 5 C and 2 F, La shares faces with 4 La, edges with 4 La, and corners with 6 La.", "The relaxed crystal is itself among the listed phases, one from Alexandria.", "No lower state came from starting with parallel spins.", "Its electrons could fill whole bands, but these overlap the next by at least 1.07 eV."]}, "run_times": {"relaxation_and_ground_state": ["r²SCAN single point, 4 runs (10 atoms): from 10 s (64 k-points, spin-polarised) to 16 s (160 k-points, spin-polarised, light settings) on 4 vCPUs (Intel Xeon), summing to 48 s.", "r²SCAN single point, 2 runs (10 atoms): 8 s (512 k-points) and 9 s (160 k-points, spin-polarised, light settings) on 16 vCPUs.", "r²SCAN relaxation, 2 runs (10 atoms): 20 s (80 k-points, 5 steps) and 23 s (225 k-points, 7 steps) on 4 vCPUs (Intel Xeon).", "r²SCAN single point with band energies (10 atoms, 225 k-points, bands at 325 k-points): 15 s on 16 vCPUs (AMD EPYC).", "Together these used 15 vCPU-minutes."]}}